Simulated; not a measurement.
{"formula": "Nb3Co8Al", "space_group": "P3m1", "property": "orbital make-up of the electronic states", "method": {"name": "r²SCAN, with Löwdin's projections of the states", "program": "our DFT code", "known_error": "In our tests on 61 crystals, our DFT code and VASP agreed within 0.05 eV on a centre and 1 point on a share nine times in ten, but another choice of orbitals often changes a share by 10 to 60% of itself, and typically moves a centre by 0.1 eV, or by 0.3 for an early metal's d and 0.7 for a metal's p."}, "notes": ["Our DFT code projects the states on free atoms' orbitals, made orthogonal by Löwdin's method, and our own script averages over energy, so counts and shares are approximate.", "A shell's centre is the mean energy of the middle 80% of its filled states, over all its element's atoms, and its marks are the means around their 10% and 90% points. Its count includes its share of the bonds, so a formally empty shell has one too.", "Energies are from the Fermi level, and states are counted down to −12 eV, or −17 for Nb 4d and Al 3p. A shell may have gaps between its marks, so its centre is a mean and needn't be a level. Weight in a distant band can pull a mark far out, and the centre too.", "Densities of states are of both spins, and are converged to about 5%, except beside narrow peaks and in dips. Those at the Fermi level are averaged over about 0.1 eV, so beside a steep edge they take in its tail.", "The rest of the states lies in shells that aren't named, such as most elements' outer s, or in no orbital, as between the atoms. Most metals' empty p shells aren't projected on, so their neighbours' counts and shares take in part of that weight.", "The remaining notes are on the crystal's structure and ground state.", "r²SCAN puts the magnetic metals Cr, Fe and Co too low in energy beside many of their compounds, so one that has been made can seem unstable, most of all where that element is among its competing phases.", "r²SCAN can give a metal moments that are too large, or that the real one lacks, and can choose the wrong order."], "values": {"filled_shells": {"Nb 4d": {"electrons_per_atom": 4.4, "centre_eV": -2.47, "lower_mark_eV": -5.1, "upper_mark_eV": -0.3}, "Co 3d": {"electrons_per_atom": 7.7, "centre_eV": -2.82, "lower_mark_eV": -4.7, "upper_mark_eV": -0.9}, "Al 3p": {"electrons_per_atom": 2.6, "centre_eV": -3.83, "lower_mark_eV": -6.5, "upper_mark_eV": -1.0}}, "states_at_the_fermi_level_per_eV_per_atom": 1.09, "mean_states_per_eV_per_atom_in_ranges_from_the_fermi_level": {"−1.5 to 0 eV": 0.92, "−0.3 to 0 eV": 1.11, "0 to 0.3 eV": 1.0, "0 to 1.5 eV": 1.06}, "shares_at_the_fermi_level_percent": {"Co 3d": 69, "Nb 4d": 23, "Al 3p": 2, "the rest": 6}, "states_at_the_fermi_level_per_eV_per_atom_of_its_element": {"Nb 4d": 0.99, "Co 3d": 1.13, "Al 3p": 0.32}}, "structure": {"cell": {"a": 4.763, "c": 7.803}, "sites": [["Nb", "1a", 0, 0, 0], ["Nb", "1a", 0, 0, 0.3756], ["Nb", "1b", "1/3", "2/3", 0.5012], ["Co", "1c", "2/3", "1/3", 0.4352], ["Co", "1c", "2/3", "1/3", 0.9352], ["Co", "3d", 0.4963, 0.5037, 0.184], ["Co", "3d", 0.8363, 0.1637, 0.6891], ["Al", "1b", "1/3", "2/3", 0.878]], "relaxed_in": "r²SCAN", "starting_structure": "a guess, made by putting other elements into another crystal's structure, and relaxing or resizing it with learned potentials"}, "ground_state": {"method": "r²SCAN", "program": "our DFT code", "energy_above_hull_meV_per_atom": 81, "magnetic_order": "ferromagnetic"}, "notes_on_the_results": {"notes": ["Within 1.5 eV of the Fermi level the density of states, per eV and atom and averaged over about 0.1 eV, is highest (1.27) at the lower end of that range. Within 1.5 eV of the Fermi level it is lowest (0.58) at −0.80 eV."]}, "run_times": {"this_property": ["Our DFT code, r²SCAN single point with density of states (12 atoms, 405 k-points, 2,304-point k-mesh for the density of states, spin-polarised): 85 s on 16 vCPUs (AMD EPYC)."]}}